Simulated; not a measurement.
{"formula": "C6H16Cl2GeP2", "space_group": "C2/c", "property": "band gap", "method": {"name": "HSE06, without phonons or spin–orbit coupling, but for the values that name the coupling", "program": "dft", "known_error": "In our tests on crystals of molecules or rare-gas atoms, HSE06's gap was 2 to 4.6 eV narrower than our G₀W₀'s and 3.8 narrower than one measured band gap, though 0.3 above one edge of absorption."}, "notes": ["HSE06's band edges were sought on its k-mesh, at points where the ground state's bands lie at or near their edges, and where its own levels pointed to a narrower gap. So a place that symmetry doesn't fix is usually taken from those bands, and is only rough.", "Coordinates of k are in the reciprocal axes of the conventional cell."], "structure": {"cell": {"a": 9.556, "b": 10.5, "c": 12.06, "beta": 111.23}, "sites": [["Ge", "4e", 0, 0.0139, 0.25], ["C", "8f", 0.0249, 0.2211, 0.0187], ["C", "8f", 0.0789, 0.3357, 0.2478], ["C", "8f", 0.1926, 0.3223, 0.7947], ["P", "8f", 0.109, 0.1902, 0.1759], ["H", "8f", 0.0402, 0.1381, 0.9699], ["H", "8f", 0.0818, 0.3039, 0.9994], ["H", "8f", 0.0941, 0.2418, 0.5055], ["H", "8f", 0.096, 0.4166, 0.1968], ["H", "8f", 0.1328, 0.344, 0.7011], ["H", "8f", 0.1644, 0.3403, 0.3375], ["H", "8f", 0.1536, 0.2318, 0.8179], ["H", "8f", 0.1755, 0.398, 0.8506], ["Cl", "8f", 0.2391, 0.0366, 0.4391]], "relaxed_in": "r²SCAN+rVV10", "starting_structure": "a measured one from the Crystallography Open Database"}, "values": {"band_gap_eV": 4.68, "gap_type": "indirect", "valence_top_at": "near k = (0.08, 0, −0.33)", "conduction_bottom_at": "near k = (0.29, 0, 0.2)", "least_direct_gap_eV": 4.71, "least_direct_gap_at": "near k = (0.29, 0, 0.26)", "band_gap_with_spin_orbit_eV": 4.67}, "ground_state": {"method": "r²SCAN+rVV10", "program": "dft", "energy_above_hull_meV_per_atom": 22, "band_gap_eV": 3.99, "magnetic_order": "none"}, "notes_on_the_results": {"notes": ["At their nearest, the two edges' k-points lie 0.25 Å⁻¹ apart.", "The gap with spin–orbit coupling is HSE06's, less the 0.01 eV that the coupling takes from the gap in r²SCAN on this structure."]}, "run_times": {"this_property": ["HSE06 single point with band energies (54 atoms, 12 k-points, bands at 7 k-points): 31 s on 16 vCPUs (AMD EPYC).", "r²SCAN single point, 2 runs (54 atoms): 7 s (24 k-points) and 11 s (72 k-points) on 16 vCPUs.", "r²SCAN single point with band energies, 3 runs (54 atoms, 24 k-points): from 6 s (bands at 11 k-points) to 17 s (bands at 53 k-points) on 16 vCPUs (AMD EPYC), summing to 35 s.", "r²SCAN+SOC single point with band energies (54 atoms, 24 k-points, with a search for the band edges over many further k-points): 25 s on 16 vCPUs (AMD EPYC).", "Together these used 29 vCPU-minutes.", "Of these, the runs added for a study of the band edges with spin–orbit coupling (methods run: r²SCAN, r²SCAN+SOC) used 21 vCPU-minutes.", "A calculation may also rest on runs that weren't added for it."]}}